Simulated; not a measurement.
{"formula": "CaAg2Zn3", "space_group": "P6/mmm", "property": "electric field gradients and quadrupole couplings", "method": {"name": "r²SCAN", "program": "dft", "known_error": "In our tests on 74 crystals, 83 quadrupole couplings of various elements lay typically 10% from the measured ones, and within 25% four times in five, though small ones can be far off."}, "notes": ["The gradients are for atoms at rest. Vzz is the tensor's principal value of largest size. A coupling is the size of eQVzz/h, for the isotope's tabulated quadrupole moment Q (Stone, IAEA, INDC(NDS)-0833, 2021)."], "caution": "Some of these results are doubtful; see the notes after them.", "structure": {"cell": {"a": 5.37, "c": 4.426}, "sites": [["Ca", "1a", 0, 0, 0], ["Ag", "2c", "1/3", "2/3", 0], ["Zn", "3g", 0.5, 0, 0.5]], "relaxed_in": "r²SCAN", "starting_structure": "a calculated one from the Alexandria database"}, "values": {"sites": {"Ca": {"Vzz_1e21_V_per_m2": 2.15, "asymmetry": 0.0, "isotope": "43Ca", "quadrupole_coupling_size_MHz": 2.12, "highest_NQR_line_MHz": 0.455}, "Ag": {"Vzz_1e21_V_per_m2": -5.6, "asymmetry": 0.0}, "Zn": {"Vzz_1e21_V_per_m2": 4.57, "asymmetry": 0.48, "Vzz_axis": "at right angles to c", "isotope": "67Zn", "quadrupole_coupling_size_MHz": 13.5, "highest_NQR_line_MHz": 3.88}}}, "ground_state": {"method": "r²SCAN", "program": "dft", "energy_above_hull_meV_per_atom": 0, "magnetic_order": "none"}, "notes_on_the_results": {"notes": ["At Ca and Ag, a coarser mesh of k-points may change the gradient by up to a quarter, or by 0.04 × 10²¹ V/m² where it is small."]}, "run_times": {"this_property": ["r²SCAN single point with electric field gradients, 2 runs (6 atoms): 23 s (2,160 k-points) and 34 s (4,275 k-points) on 4 vCPUs (AMD EPYC)."]}}